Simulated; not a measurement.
{"formula": "Sr2TiIrO6", "space_group": "C2/m", "property": "magnetic ordering temperature, exchange couplings and magnons", "method": {"name": "r²SCAN linear response, with a classical Monte Carlo", "program": "The DFT code and UppASD 6.0.2"}, "notes": ["These values belong to the calculated collinear order, which may well not be the real one, and another order would have others.", "The spins are turned slightly, with all the electrons free to relax, and the energy is mapped on E = −Σ J e·e over pairs of unit vectors, so a positive J favours parallel spins.", "The Curie–Weiss temperature is much rougher than an ordering temperature, and can have the wrong sign where couplings compete.", "A coupling's neighbours are the number of such pairs that an atom of its first site has, on average.", "The values leave out spin–orbit coupling.", "The remaining notes are on the crystal's structure and ground state.", "Without a U, r²SCAN can turn an insulating oxide or halide with moments into a metal.", "r²SCAN can give a metal moments that are too large, or that the real one lacks, and can choose the wrong order."], "caution": "Some of these results are doubtful; see the notes after them.", "structure": {"cell": {"a": 9.602, "b": 5.538, "c": 5.563, "beta": 125.4}, "sites": [["Sr", "4i", 0.2498, 0, 0.7505], ["Ti", "2a", 0, 0, 0], ["Ir", "2d", 0, 0.5, 0.5], ["O", "4i", 0.2474, 0, 0.2802], ["O", "8j", 0.0167, 0.2477, 0.7695]], "relaxed_in": "r²SCAN", "starting_structure": "a calculated one, made by putting other elements into a structure from the Materials Project or the Crystallography Open Database and relaxing it with the learned potential PET-OMat"}, "values": {"curie_temperature_K": 202, "mean_field_temperature_K": 310, "curie_weiss_temperature_K": 310, "model_keeps_the_order": true, "magnon_bandwidth_meV": 236, "mean_spins_with_what_they_induce_μB": {"Ir": 0.99}, "chief_couplings": [{"pair": "Ir–Ir", "distance_Å": 5.54, "neighbours": 10, "J_meV": 8.7}, {"pair": "Ir–Ir", "distance_Å": 5.56, "neighbours": 2, "J_meV": 8.2}, {"pair": "Ir–Ir", "distance_Å": 9.59, "neighbours": 16, "J_meV": -0.8}, {"pair": "Ir–Ir", "distance_Å": 9.62, "neighbours": 8, "J_meV": -0.7}, {"pair": "Ir–Ir", "distance_Å": 12.39, "neighbours": 20, "J_meV": -0.4}]}, "ground_state": {"method": "r²SCAN", "program": "dft", "energy_above_hull_meV_per_atom": 0, "magnetic_order": "ferromagnetic"}, "notes_on_the_results": {"notes": ["An oxide or a halide without a gap is often a false metal, whose couplings can be far from the real crystal's.", "In this calculation it is a metal.", "All of one atom's couplings add up to: Ir +80.0 meV. The model fades them out between 12 and 24 Å, and each sum is of the faded ones, though the chief couplings are given whole.", "In the model this order is stable against every small turn, so no spiral, canting or other order lies lower.", "Moments this small change their size as they turn, which the model leaves out, so the temperatures may be wrong by a factor of two or more.", "The magnons are from linear spin-wave theory without anisotropy, and the stiffness D of ħω = Dq² is 344 meV Å². That is an exchange stiffness A of 1.1 pJ/m. But the long waves depend too much on distant couplings for that to be given as a value. The higher magnons would be broadened by the electrons' spin flips. The model holds these small moments at a fixed size, so its magnons may be far off.", "The response is on a k-mesh of 729 points, with a smearing of 0.1 eV.", "A metal's distant couplings converge slowly. In our test on 142 metals of up to 16 atoms, by the force theorem, a k-mesh 1.5 times as fine, with the couplings faded out by 36 Å, changed the mean-field temperature by a median 1%. It changed those stiffnesses and magnon speeds that we would give as values by a median 3%, and one in ten by over 14%, and it reversed the order's stability against small turns in 9 of the metals.", "The remaining notes are on the crystal's structure and ground state.", "The gap with spin–orbit coupling isn't given, since it didn't pass our checks.", "The crystal's relaxation began in space group P-1 with 10 atoms in the primitive cell, and ended within 0.03 Å of the higher symmetry of space group C2/m."]}, "run_times": {"this_property": ["r²SCAN single point (10 atoms, 5×5×5 k-mesh, spin-polarised, light settings): 15 s on 4 vCPUs (AMD EPYC).", "r²SCAN single point with exchange couplings (10 atoms, 9×9×9 k-mesh, spin-polarised): 11 min on 8 vCPUs (Intel Xeon).", "UppASD, classical Heisenberg Monte Carlo temperature scan with the model's ground state and spin waves (1 spin and 229 couplings per cell, supercells of some thousands of spins): 4.1 min on 2 vCPUs (AMD EPYC).", "Together these used 96 vCPU-minutes."]}}